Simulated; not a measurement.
{"formula": "TiVPt2", "space_group": "P4/mmm", "property": "Bader charges", "method": {"name": "r²SCAN, with Bader's analysis of the density", "program": "our DFT code", "known_error": "In our tests on over 100 crystals, our DFT code's and VASP's mean charges of an element differed by 0.01 e in the median, and by about 0.3 e at most, in perchlorates, where our DFT code's match a calculation with all the electrons."}, "notes": ["A Bader charge is not an oxidation state: in a salt it's usually smaller, and in an alloy it also counts how the atoms share the space.", "Our own script averages the atoms' charges, and gives any maximum of the density on a bond between two like atoms of a non-metal or metalloid to those atoms.", "Electrons between the atoms, as in an electride, count as an atom's unless the density has a maximum there.", "The values leave out spin–orbit coupling.", "The remaining notes are on the crystal's structure and ground state.", "r²SCAN can give a metal moments that are too large, or that the real one lacks, and can choose the wrong order."], "caution": "The crystal's structure or ground state is in some doubt; see the notes after the results.", "values": {"mean_charges_e": {"Ti": 1.39, "V": 1.15, "Pt": -1.27}, "mean_basin_volumes_Å3": {"Ti": 9.7, "V": 9.9, "Pt": 19.8}}, "structure": {"cell": {"a": 2.764, "c": 7.759}, "sites": [["Ti", "1a", 0, 0, 0], ["V", "1b", 0, 0, 0.5], ["Pt", "2h", 0.5, 0.5, 0.2545]], "relaxed_in": "r²SCAN", "starting_structure": "a calculated one from the Alexandria database"}, "ground_state": {"method": "r²SCAN", "program": "our DFT code", "energy_above_hull_meV_per_atom": 49, "magnetic_order": "ferrimagnetic"}, "notes_on_the_results": {"notes": ["The remaining notes are on the crystal's structure and ground state.", "In its magnetic order, a distortion strains the crystal by up to 0.3%, which is averaged out in the structure that is given."]}, "run_times": {"this_property": ["Our DFT code, r²SCAN single point with Bader charges (8 atoms, 2,592 k-points, spin-polarised): 97 s on 16 vCPUs (AMD EPYC)."]}}